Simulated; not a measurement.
{"formula": "Mn8O13F3", "space_group": "Pm", "property": "orbital make-up of the electronic states", "method": {"name": "r²SCAN+U (U = 1.7 eV on Mn), with Löwdin's projections of the states", "program": "our DFT code", "known_error": "In our tests on eleven compounds of Cr to Ni, VASP's U, which acts on other orbitals than our DFT code's, gave the d states 1 to 9 points more of the valence edge, in one made the lowest empty state another band's, and moved the d states' centre up by up to 0.4 eV and the anion's p down by up to 0.6 in the five where those were compared, while another choice of orbitals often changes a share by 10 to 60% of itself."}, "notes": ["Our DFT code projects the states on free atoms' orbitals, made orthogonal by Löwdin's method, and our own script averages over energy, so counts and shares are approximate.", "A shell's centre is the mean energy of the middle 80% of its filled states, over all its element's atoms, and its marks are the means around their 10% and 90% points. Its count includes its share of the bonds, so a formally empty shell has one too.", "What a shell has below the lowest energy that is counted, as in the 2s bands of N, O and F, is left out, so its count can be short.", "Energies are from the valence-band top, and states are counted down to −12 eV. A shell may have gaps between its marks, so its centre is a mean and needn't be a level. Weight in a distant band can pull a mark far out, and the centre too.", "The U lowers the filled states of the shell that it acts on and raises the empty ones, so these figures depend on its size.", "The shares of the highest filled and the lowest empty state are means over any states that are degenerate with them. Those within 0.3 eV can differ, since a flatter band nearby can outweigh that state.", "The rest of the states lies in shells that aren't named, such as most elements' outer s, or in no orbital, as between the atoms. Most metals' empty p shells aren't projected on, so their neighbours' counts and shares take in part of that weight.", "The remaining notes are on the crystal's structure and ground state.", "In our tests on oxides, the gap in r²SCAN with a U missed measured ones by 0.5 eV on average, and was about as often too wide as too narrow.", "r²SCAN+U can choose the wrong magnetic order, or give one to a crystal that really has none."], "caution": "The crystal's structure or ground state is in some doubt; see the notes after the results.", "values": {"filled_shells": {"Mn 3d": {"electrons_per_atom": 4.8, "centre_eV": -4.55, "lower_mark_eV": -6.9, "upper_mark_eV": -1.6}, "O 2p": {"electrons_per_atom": 5.0, "centre_eV": -3.75, "lower_mark_eV": -6.5, "upper_mark_eV": -1.3}, "F 2p": {"electrons_per_atom": 5.6, "centre_eV": -5.6, "lower_mark_eV": -7.2, "upper_mark_eV": -3.4}}, "shares_within_0.3_eV_of_the_valence_band_top_percent": {"Mn 3d": 59, "O 2p": 23, "F 2p": 10, "the rest": 8}, "shares_within_0.3_eV_of_the_conduction_band_bottom_percent": {"Mn 3d": 60, "O 2p": 26, "F 2p": 5, "the rest": 9}, "shares_of_the_highest_filled_state_percent": {"Mn 3d": 56, "O 2p": 27, "F 2p": 9, "the rest": 8}, "shares_of_the_lowest_empty_state_percent": {"Mn 3d": 61, "O 2p": 25, "F 2p": 5, "the rest": 8}}, "structure": {"cell": {"a": 4.548, "b": 5.838, "c": 9.088, "beta": 94.36}, "sites": [["Mn", "1a", 0, 0, 0], ["Mn", "1a", 0.0295, 0, 0.4867], ["Mn", "1b", 0.0285, 0.5, 0.9859], ["Mn", "1b", 0.0377, 0.5, 0.4824], ["Mn", "2c", 0.4981, 0.2413, 0.2482], ["Mn", "2c", 0.5665, 0.2512, 0.7209], ["O", "1a", 0.329, 0, 0.3418], ["O", "1a", 0.6787, 0, 0.1548], ["O", "1a", 0.742, 0, 0.631], ["O", "1b", 0.3249, 0.5, 0.3424], ["O", "1b", 0.7415, 0.5, 0.6324], ["O", "2c", 0.2048, 0.2506, 0.0948], ["O", "2c", 0.2291, 0.2512, 0.5843], ["O", "2c", 0.8333, 0.2505, 0.3893], ["O", "2c", 0.8396, 0.2491, 0.8835], ["F", "1a", 0.3685, 0, 0.8198], ["F", "1b", 0.3604, 0.5, 0.8261], ["F", "1b", 0.6824, 0.5, 0.1497]], "relaxed_in": "r²SCAN+U (U = 1.7 eV on Mn)", "starting_structure": "a calculated one from the Materials Project"}, "ground_state": {"method": "r²SCAN+U", "program": "our DFT code", "energy_above_hull_meV_per_atom": 32, "magnetic_order": "antiferromagnetic"}, "notes_on_the_results": {"notes": ["The remaining notes are on the crystal's structure and ground state.", "The electrons with a U may settle in several states, and this is the lowest that a search found in this cell."]}, "run_times": {"this_property": ["Our DFT code, r²SCAN+U single point with density of states (48 atoms, 105 k-points, 360-point k-mesh for the density of states, spin-polarised): 12 min on 16 vCPUs (AMD EPYC)."]}}